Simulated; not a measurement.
{"formula": "YSb", "space_group": "Fm-3m", "property": "electron–phonon coupling and superconductivity", "method": {"name": "Harmonic phonons and their coupling to the electrons by linear response in r²SCAN, without spin–orbit coupling, and then the isotropic Eliashberg equations, with an assumed μ* of 0.13, the conventional value (arXiv:cond-mat/9604124), which we take at the phonons' root mean square energy", "program": "dft", "known_error": "In our tests on 39 superconductors it gave 0.3 to 5.5 times the measured transition temperature, and typically 1.3 times, on 20 its λ was typically 1.5 times the value inferred from experiment, and a few metals that hardly superconduct, or don't, got transitions of up to 12 K."}, "notes": ["The mesh of phonons stands for a supercell 13 Å wide. The electrons' smearing of 0.4 eV, with which the phonons were calculated, can hide a weak charge-density wave. For the sums over the Fermi surface, the phonons and their coupling were interpolated onto a much denser mesh.", "A transition temperature of zero means that none was found down to 0.1 K."], "caution": "Some of these results are doubtful; see the notes after them.", "values": {"electron_phonon_coupling_lambda": 0.09, "lambda_by_the_element_that_moves": {"Y": 0.05, "Sb": 0.04}, "three_lowest_branches_share_of_lambda_percent": 29, "most_strongly_coupled_share_of_the_zone_that_gives_half_of_lambda_percent": 5, "superconducting_temperature_K": 0.0, "superconducting_temperature_at_other_mu_star_K": {"0.10": 0, "0.16": 0}, "superconducting_temperature_anisotropic_K": 0.0, "sommerfeld_coefficient_with_phonon_enhancement_mJ_per_K2_per_mol_of_formula_units": 0.55, "states_of_both_spins_at_fermi_level_per_eV_per_atom": 0.11, "plasma_energy_eV": 2.1, "root_mean_square_fermi_speed_1e6_m_per_s": 0.69, "coupling_weighted_logarithmic_mean_phonon_energy_meV": 15, "coupling_weighted_root_mean_square_phonon_energy_meV": 18, "lambda_times_mean_square_phonon_energy_meV2": 27, "phonon_energy_below_which_half_of_lambda_lies_meV": 19, "highest_phonon_energy_meV": 24}, "structure": {"cell": {"a": 6.183}, "sites": [["Y", "4a", 0, 0, 0], ["Sb", "4b", 0.5, 0.5, 0.5]], "relaxed_in": "r²SCAN+rVV10", "starting_structure": "a measured one from the Crystallography Open Database"}, "ground_state": {"method": "r²SCAN+rVV10", "program": "dft", "energy_above_hull_meV_per_atom": 0, "magnetic_order": "none"}, "notes_on_the_results": {"notes": ["The values aren't for the structure given, but for the one to which it relaxes again in r²SCAN without dispersion forces, where its volume is 1.3% larger.", "With an eighth of the points on the mesh for the Fermi surface, λ comes out 1% lower. The full mesh's density of states is within 3% of the converged one. The phonons' own mesh wasn't refined. The phonons were calculated directly at none of the wavevectors that would double the primitive cell, so an instability there could be missed."]}, "run_times": {"this_property": ["r²SCAN single point (2 atoms, 6×6×6 k-mesh): 4 s on 4 vCPUs (AMD EPYC).", "r²SCAN relaxation, 2 runs (2 atoms): 8 s (12×12×12 k-mesh, 4 steps) and 10 s (15×15×15 k-mesh, 2 steps) on 4 vCPUs (AMD EPYC).", "r²SCAN DFPT electron–phonon coupling with its ground state, Boltzmann resistivity and Eliashberg equations (2 atoms, 9×9×9 k-mesh, 3×3×3 q-mesh, 22×22×22 fine k- and q-mesh): 3.1 min on 16 vCPUs (AMD EPYC).", "Together these used 51 vCPU-minutes."]}}